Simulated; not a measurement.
{"formula": "Ba4FeRuO8", "space_group": "Cmmm", "property": "magnetic ground state among collinear orders", "method": {"name": "r²SCAN+U (U = 2.5 eV on Fe)", "program": "dft", "known_error": "On oxides and halides with a U in our tests, it told rightly whether a magnet has a net moment or is an antiferromagnet in 158 of 184, missed measured ordered moments by 0.3 μB on average, and gave an order to 10 of 11 that really have none. Its competing phases and elements may have used one too. Put on one zero, their energies agreed within 0.13 meV per atom in nine of ten, but about one magnetic run in fifty ended in another state."}, "notes": ["The moments are spins alone, and a site's is that within a sphere whose radius is about 0.4 of its atom's shortest bond. That holds only a third to three quarters of a 4d or 5d ion's spin.", "A label such as O1 counts that element's sites, in the structure's order."], "caution": "Some of these results are doubtful; see the notes after them.", "structure": {"cell": {"a": 5.717, "b": 13.232, "c": 5.722}, "sites": [["Ba", "4i", 0, 0.3552, 0], ["Ba", "4j", 0, 0.1434, 0.5], ["Fe", "2a", 0, 0, 0], ["Ru", "2c", 0.5, 0, 0.5], ["O", "4i", 0, 0.1508, 0], ["O", "4j", 0, 0.3494, 0.5], ["O", "8o", 0.2566, 0, 0.258]], "relaxed_in": "r²SCAN+U (U = 2.5 eV on Fe)", "starting_structure": "a guess, made by putting other elements into another crystal's structure, and relaxing or resizing it with learned potentials"}, "values": {"magnetic_order": "antiferromagnetic", "kind_of_order_is_decided_in_this_method": true, "net_moment_μB_per_formula_unit": 0.0, "site_moments_μB": {"Fe": [3.93, -3.93], "Ru": [1.54, -1.54], "O1": [0.14, -0.14], "O2": [0.12, -0.12], "O3": [0.18, -0.18, 0.06, -0.06]}, "list_of_orders": [{"order": "the ground state's order (spins opposed in half of the Fe–Ru pairs at 4.05 Å, half of the Fe–Fe pairs at 5.73 Å and half at 7.20 Å)", "energy_meV_per_magnetic_atom": -14.1}, {"order": "spins opposed in half of the Fe–Ru pairs at 4.05 Å, half of the Fe–Fe pairs at 5.73 Å and none at 7.20 Å", "energy_meV_per_magnetic_atom": -13.6}, {"order": "spins opposed in half of the Fe–Ru pairs at 4.05 Å, half of the Fe–Fe pairs at 5.73 Å and all at 7.20 Å", "energy_meV_per_magnetic_atom": -13.6}, {"order": "parallel spins", "energy_meV_per_magnetic_atom": 0}, {"order": "Fe opposed to Ru (spins opposed in all of the Fe–Ru pairs at 4.05 Å, none of the Fe–Fe pairs at 5.73 Å and none at 7.20 Å)", "energy_meV_per_magnetic_atom": 17.2}]}, "ground_state": {"method": "r²SCAN+U", "program": "dft", "energy_above_hull_meV_per_atom": 0}, "notes_on_the_results": {"notes": ["By their coarse meshes of k-points, the list's energies can be several meV off.", "Spins are opposed in half of the Fe–Ru pairs at 4.04 Å and in half of the Fe–Fe pairs at 5.72 Å. The spins form (110) layers 2.6 Å apart, two up and two down. The pairs that O bridges at over 140° are Fe–O–Ru at 4.04 Å (180°), half opposed.", "This is the lowest state found from ten collinear starts. The list's distances and energies, per Fe or Ru atom, are from rougher runs with fewer k-points, on the structure relaxed from parallel spins. With the two compared states relaxed and with the full k-points, this state lies 16.0 meV per Fe or Ru atom below parallel spins. The list leaves out further states, from −1.4 up.", "In its magnetic order, a distortion shifts atoms by up to 0.03 Å, which is averaged out in the structure that is given. Before that averaging, Fe has 6 O (2 at 2.00, 2 at 2.06 and 2 at 2.11 Å).", "The crystal has moments on Ru, which has no U, and in our tests on such compounds the gap in r²SCAN+U was typically a third of HSE06's.", "The ground state leaves out spin–orbit coupling, which is strong on Ru, and can change or remove the moments, and with them the order and any gap."]}}